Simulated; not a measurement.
{"formula": "BaY2Te4", "space_group": "Pnma", "property": "point defect", "of": {"defect": "F on Te's site", "site": ["Te", "4c", 0.3723, 0.25, 0.5292]}, "method": {"name": "r²SCAN+rVV10 supercell at one k-point, searched from several starting structures in PBEsol, corrected for its size, and set against HSE06's band edges", "program": "VASP 6.6.1, with our DFT code for the band edges and the permittivity, and pydefect 0.10.1 for the correction"}, "notes": ["Charges from +1 to −1 were calculated, in a supercell of 84 atoms whose images lie 13.4 Å apart. There, at one mean-value k-point, away from Γ, VASP relaxed 13 defect structures with PBEsol, and then, with r²SCAN+rVV10, the best at each charge that the defect held. A relaxation stops, often at its first step in the second functional, once it is predicted to gain under 4 meV more in the first or 8 meV in the second, and that gain is counted. One that runs out of steps may have up to 50 meV left. The size correction (after Kumagai and Oba) uses a static permittivity of 14.2 to 15.8 by axis. Of three sites it is on the one that is lowest at a charge of +1, by 0.01 and 0.15 eV in PBEsol. Its other charges were started only there, and on another site its levels may differ. Of the four sites that Te has, only three were calculated.", "F₂ is taken as no richer than at 1000 K and 1 bar, and all else is at 0 K.", "Only the nearest neighbours are listed, so longer bonds may be left out.", "The remaining notes are on the crystal's structure and ground state.", "Without spin–orbit coupling, a narrow gap in r²SCAN+rVV10 of a compound of Sb, Te, Hg or Tl can be too wide as well as too narrow.", "With spin–orbit coupling a gap in r²SCAN+rVV10 is usually too narrow, so it needn't be nearer the real one than the gap without."], "caution": "Some of these results are doubtful; see the notes after them.", "structure": {"cell": {"a": 13.708, "b": 4.458, "c": 16.193}, "sites": [["Ba", "4c", 0.2385, 0.25, 0.1695], ["Y", "4c", 0.059, 0.25, 0.3906], ["Y", "4c", 0.0815, 0.25, 0.9036], ["Te", "4c", 0.0914, 0.25, 0.5765], ["Te", "4c", 0.2956, 0.25, 0.8387], ["Te", "4c", 0.3723, 0.25, 0.5292], ["Te", "4c", 0.4726, 0.25, 0.284]], "relaxed_in": "r²SCAN+rVV10", "starting_structure": "a measured one from the Crystallography Open Database"}, "values": {"host_band_gap_eV": 1.41, "stable_charges": [1, 0], "transition_levels": [{"charges": "+1/0", "above_valence_band_eV": 1.38, "below_conduction_band_eV": 0.03, "kind": "shallow donor"}], "formation_energy_with_fermi_level_at_valence_band_top_eV": {"+1": 0.07, "0": 1.45}, "formation_energy_with_fermi_level_in_mid_gap_eV": 0.77, "growth_for_these_energies": {"favours_the_defect": "most", "chemical_potentials_from_elements_at_0_K_eV": {"F": -5.77, "Te": -2.34}, "in_equilibrium_with": ["solid BaTe from the Materials Project", "solid YF₃ from the Materials Project", "solid Y₅Te₆ from Alexandria"]}}, "ground_state": {"method": "r²SCAN+rVV10", "program": "our DFT code", "energy_above_hull_meV_per_atom": 0, "magnetic_order": "none"}, "notes_on_the_results": {"notes": ["Aligned by the mean electrostatic potential, HSE06's valence-band top lies 0.22 eV below r²SCAN+rVV10's, and its conduction-band bottom 0.11 eV above r²SCAN+rVV10's, whose gap is 1.08 eV with the supercell's settings. These values leave out spin–orbit coupling, which narrows the ground state's gap by 0.20 eV. Unless it is said below, a deep level stays put while those edges move, so its depth changes by that edge's shift.", "The level (+1/0) is shallow: no deeper state of its electron was found by a search that began in PBEsol, and a hydrogen-like model with a calculated band mass of 0.44 free-electron masses binds it by roughly 0.027 eV.", "At a charge of +1, it has 2 Y at 2.25 Å, where Te had 3 Y at 3.08 Å and 2 Ba at 3.53 Å (of which 2 Ba are now 3.96 to 4.57 Å away and 1 Y is now 3.63 Å away), and lies 1.0 Å off the site.", "At a charge of −1 the extra electrons spread widely from each of the search's usual starting structures that settled in PBEsol, whose conduction band lies too low. So four distorted starting structures were relaxed again at a k-point where that band lies 0.46 eV higher. None gave a settled structure with those electrons localised in the gap. A DX centre isn't ruled out.", "The remaining notes are on the crystal's structure and ground state.", "The ground state's band edges weren't searched for again with spin–orbit coupling, so its gap with that may be too wide."], "on_the_method": {"known_error": "Twenty donors' levels were 0.15 eV from measured ones on average, but the seven deeper than 0.1 eV were 0.4 off and the worst 1.4; formation energies were 0.5 eV off for Schottky and Frenkel pairs, nearly all in halides, and a like calculation of neutral oxygen vacancies was 0.8 eV off."}}, "run_times": {"this_property": ["Our DFT code, r²SCAN single point (28 atoms, 12 k-points): 37 s on 4 vCPUs (AMD EPYC).", "Our DFT code, r²SCAN single point (28 atoms, 60 k-points): 29 s on 16 vCPUs (AMD EPYC).", "Our DFT code, r²SCAN single point with band energies, 2 runs (28 atoms, 12 k-points): 16 s (bands at 7 k-points) and 62 s (bands at 76 k-points) on 16 vCPUs (AMD EPYC).", "Our DFT code, HSE06 single point with band energies (28 atoms, 6 k-points, bands at 2 k-points): 6.2 min on 32 vCPUs (Intel Xeon).", "Our DFT code, r²SCAN single point with band energies (28 atoms, 24 k-points, bands at 4 k-points): 62 s on 4 vCPUs (Intel Xeon Platinum 8259CL).", "Our DFT code, r²SCAN DFPT Γ-point phonons, permittivity and Born charges with their ground state (28 atoms, 24 k-points, further k-points of its own for the field's response): 13 s on one H100 GPU.", "pydefect, finite-size charge corrections, 11 runs: 2 to 3 s each on 4 vCPUs (AMD EPYC), summing to 29 s.", "Its runs, timed or not, include those on the perfect crystal, and any on an element, but not those behind its hull of competing phases."]}}